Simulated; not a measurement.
{"formula": "C15H16N2O5", "space_group": "P2_1", "property": "refractive index and optical absorption", "method": {"name": "r²SCAN+rVV10 by independent particles, moved to HSE06's gap, without excitons, local fields, phonons or spin–orbit coupling", "program": "dft", "known_error": "In our tests on three crystals of molecules or rare-gas atoms the refractive index was 6 to 9% too high, partly because their relaxed cells are denser than the measured ones."}, "notes": ["Local fields, which are strong in a molecule or a molecular ion, would lower the index most along its bonds, and can halve the birefringence, though they hardly changed a carbonate's.", "The onsets rest on HSE06's gap, which is too narrow in such crystals, and leave out excitons, which lower a real edge and so take back much of that error, or reverse it. In our two tests, that gap lay 0.3 and 0.4 eV above the measured edge of absorption.", "Coordinates of k are in the reciprocal axes of the conventional cell.", "The remaining notes are on the crystal's structure and ground state.", "In a crystal of molecules, the gap in r²SCAN+rVV10 was typically 35 to 45% narrower than by G₀W₀ in our tests."], "values": {"refractive_index_at_long_wavelengths": 1.77, "electronic_permittivity": 3.13, "refractive_index_at_589_nm": 1.83, "refractive_index_at_589_nm_by_polarisation": {"along b": 1.6, "nearly perpendicular to the bc plane": 1.85, "at 4° from c": 2.01}, "birefringence_at_long_wavelengths": 0.333, "birefringence_at_589_nm": 0.415, "abbe_number": 16, "onset_of_direct_absorption_at_1_per_μm_eV": 3.65, "onset_above_band_gap_eV": 0.01, "onset_of_direct_absorption_at_10_per_μm_eV": 3.7, "direct_absorption_at_589_nm_per_μm": 0, "efficiency_of_an_ideal_solar_cell_0.5_μm_thick_by_direct_absorption_percent": 0.7}, "structure": {"cell": {"a": 5.797, "b": 6.66, "c": 17.794, "beta": 95.37}, "sites": [["C", "2a", -0.0024, 0, 0.1625], ["C", "2a", 0.1118, 0.6051, 0.7163], ["C", "2a", 0.1067, 0.0524, 0.3176], ["C", "2a", 0.122, 0.898, 0.449], ["C", "2a", 0.1254, 0.32, 0.5666], ["C", "2a", 0.1663, 0.5783, 0.7934], ["C", "2a", 0.1631, 0.0844, 0.4009], ["C", "2a", 0.2152, 0.9455, 0.1957], ["C", "2a", 0.2618, 0.0636, 0.8584], ["C", "2a", 0.2692, 0.9712, 0.273], ["C", "2a", 0.288, 0.075, 0.7823], ["C", "2a", 0.3254, 0.4342, 0.1946], ["C", "2a", 0.3496, 0.4259, 0.1181], ["C", "2a", 0.4422, 0.9888, 0.9074], ["C", "2a", 0.4933, 0.007, 0.7555], ["H", "2a", 0.0429, 0.4834, 0.8977], ["H", "2a", 0.0548, 0.2048, 0.42], ["H", "2a", 0.1047, 0.114, 0.8807], ["H", "2a", 0.1531, 0.9378, 0.5086], ["H", "2a", 0.1501, 0.1352, 0.7434], ["H", "2a", 0.1681, 0.3824, 0.2167], ["H", "2a", 0.2381, 0.6708, 0.6822], ["H", "2a", 0.2123, 0.3686, 0.0785], ["H", "2a", 0.2593, 0.6803, 0.3808], ["H", "2a", 0.2748, 0.6176, 0.4719], ["H", "2a", 0.3356, 0.6208, 0.8195], ["H", "2a", 0.3437, 0.131, 0.4132], ["H", "2a", 0.3439, 0.888, 0.1608], ["H", "2a", 0.3814, 0.0652, 0.6522], ["H", "2a", 0.442, 0.9343, 0.2982], ["H", "2a", 0.4574, 0.7953, 0.4415], ["O", "2a", 0.1528, 0.1569, 0.6012], ["O", "2a", 0.2124, 0.9987, 0.0058], ["O", "2a", 0.2841, 0.4272, 0.5434], ["O", "2a", 0.4204, 0.444, 0.9681], ["O", "2a", 0.4777, 0.5091, 0.3191], ["N", "2a", 0.2887, 0.7363, 0.4345], ["N", "2a", 0.4093, 0.9765, 0.9868]], "relaxed_in": "r²SCAN+rVV10", "starting_structure": "a measured one from the Crystallography Open Database"}, "ground_state": {"method": "r²SCAN+rVV10", "program": "dft", "energy_above_hull_meV_per_atom": 249, "magnetic_order": "none"}, "notes_on_the_results": {"notes": ["Every transition is moved up by 0.79 eV, which makes the least direct gap 3.65 eV, as in HSE06. That is also its band gap, to within 0.02 eV.", "The transition across r²SCAN+rVV10's least direct gap, at the zone-boundary point k = (0.5, 0, −0.5), is weak: its Kane energy 2|p|²/m is 0.89 eV, as a mean over polarisations. That is summed over the 2 transitions within about 0.03 eV of the lowest. The first transition at that point whose mean Kane energy is 1 eV or more lies 1.52 eV higher. But absorption is strong just above that gap, so the transition across the least direct gap doesn't describe the edge.", "Some polarisation reaches 1 per μm at 3.65 eV, and at 3.95 eV all of them do, a spread of 0.30 eV. The first polarisation lies along c and the last at 15° from a, 78° apart.", "Up to 11 eV, the mean ε₂, smoothed by 0.1 eV, has 5 peaks, of which the lowest in energy and the most prominent are 3.9 at 3.9 eV, 2.8 at 5.5 eV, 5.9 at 6.1 eV and 1.5 at 7.3 eV.", "The remaining notes are on the crystal's structure and ground state.", "Its volume ends 6% smaller than in the measured structure from which it began. The calculation leaves out thermal and zero-point expansion."]}, "run_times": {"this_property": ["HSE06 single point with band energies (76 atoms, 18 k-points, bands at 7 k-points): 2.0 min on 32 vCPUs (Intel Xeon).", "r²SCAN+rVV10 single point with independent-particle optics (76 atoms, 30 k-points, 289 bands, k·p interpolation between the k-points): 44 s on 16 vCPUs (AMD EPYC).", "r²SCAN+rVV10 single point with independent-particle optics (76 atoms, 30 k-points, 1 k-point for the optics, 104 empty bands): 41 s on 16 vCPUs (AMD EPYC).", "Together these used 88 vCPU-minutes."]}}